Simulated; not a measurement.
{"formula": "NiO2", "space_group": "P-3m1", "property": "point defect", "of": {"defect": "S on O's site"}, "method": {"name": "r²SCAN+rVV10 supercell at one k-point, searched from several starting structures in PBEsol, corrected for its size, and set against HSE06's band edges", "program": "VASP 6.6.1, with our DFT code for the band edges and the permittivity, and pydefect 0.10.1 for the correction", "known_error": "This sort of defect wasn't checked systematically, but donors' levels deeper than 0.1 eV were 0.4 eV from measured ones on average, and anion vacancies' 0.6 eV; formation energies were 0.5 eV off for Schottky and Frenkel pairs, nearly all in halides, and a like calculation of neutral oxygen vacancies was 0.8 eV off."}, "notes": ["Charges from +2 to −2 were calculated, in a supercell of 72 atoms whose images lie 9.6 Å apart. There, at one mean-value k-point, away from Γ, VASP relaxed eleven defect structures with PBEsol, and then, with r²SCAN+rVV10, the best at each charge that the defect held. A relaxation stops, often at its first step in the second functional, once it is predicted to gain under 4 meV more in the first or 8 meV in the second, and that gain is counted. One that runs out of steps may have up to 50 meV left. The size correction (after Kumagai and Oba) uses a static permittivity of 4.5 to 17.9 by axis.", "The remaining notes are on the crystal's structure and ground state.", "The gap in r²SCAN+rVV10 is typically 20 to 30% too narrow, by our tests."], "caution": "Some of these results are doubtful; see the notes after them.", "structure": {"cell": {"a": 2.772, "c": 4.335}, "sites": [["Ni", "1a", 0, 0, 0], ["O", "2d", "1/3", "2/3", 0.2168]], "relaxed_in": "r²SCAN+rVV10", "starting_structure": "a calculated one from the Materials Project"}, "values": {"host_band_gap_eV": 2.48, "stable_charges": [0], "transition_levels": [], "formation_energy_with_fermi_level_at_valence_band_top_eV": {"0": 7.42}, "formation_energy_with_fermi_level_in_mid_gap_eV": 7.42, "growth_for_these_energies": {"chemical_potentials_from_elements_at_0_K_eV": {"S": -5.95, "O": 0.0}, "in_equilibrium_with": ["the phases into which the crystal would decompose, in its place", "solid Ni₂O₃ (structure by analogy)", "solid NiSO₄ from the Materials Project"]}}, "ground_state": {"method": "r²SCAN+rVV10", "program": "our DFT code", "energy_above_hull_meV_per_atom": 19, "magnetic_order": "none"}, "notes_on_the_results": {"notes": ["Aligned by the mean electrostatic potential, HSE06's valence-band top lies 0.80 eV below r²SCAN+rVV10's, and its conduction-band bottom 0.49 eV above r²SCAN+rVV10's, whose gap is 1.19 eV with the supercell's settings. Unless it is said below, a deep level stays put while those edges move, so its depth changes by that edge's shift.", "The defect is neutral at every Fermi level, with no level in the gap.", "At a charge of 0, it has 3 Ni at 2.15 Å and 2 O at 2.61 Å, where O had 3 Ni at 1.86 Å, and lies 0.4 Å off the site.", "By these energies the crystal can't form from O₂ at 1000 K and 1 bar (−1.10 eV for O), so, of the growths that its competing phases allow, the one that needs the least of that gas is taken, whether or not it is the best. These energies put the crystal 8 meV per atom above its competing phases of other formulas, which is within the functional's error, so it is taken as level with them, which narrows the chemical potentials' range or fixes them.", "An electron that might trap itself beside it wasn't sought. Only the nearest neighbours are listed, so longer bonds may be left out. The host's Ni may turn high-spin beside a defect, which wasn't sought, so lower states may have been missed. In such a compound of Ni, HSE06's gap may be too wide as well as too narrow, and the levels' depths err with it. The edges' error also passes into the formation energies of charged states, and of those with a shallow or localised carrier."]}, "run_times": {"this_property": ["Our DFT code, r²SCAN single point, 2 runs (3 atoms): 4 s (384 k-points) and 4 s (1,521 k-points) on 4 vCPUs (AMD EPYC).", "Our DFT code, r²SCAN single point with band energies, 3 runs (3 atoms): from 4 s (384 k-points, bands at 256 k-points) to 4 s (756 k-points, bands at 4 k-points) on 4 vCPUs (AMD EPYC), summing to 12 s.", "Our DFT code, HSE06 single point with band energies (3 atoms, 600 k-points, bands at 5 k-points): 29 s on 16 vCPUs (AMD EPYC).", "Our DFT code, r²SCAN DFPT Γ-point phonons, permittivity and Born charges with their ground state (3 atoms, 847 k-points, further k-points of its own for the field's response): 17 s on 4 vCPUs (AMD EPYC).", "pydefect, finite-size charge corrections, 10 runs: 2 to 3 s each on 4 vCPUs (AMD EPYC), summing to 21 s.", "Its runs, timed or not, include those on the perfect crystal, and any on an element, but not those behind its hull of competing phases."]}}